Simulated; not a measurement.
{"formula": "Fe3Co2Ga3", "space_group": "R3m", "property": "orbital make-up of the electronic states", "method": {"name": "r²SCAN, with Löwdin's projections of the states", "program": "our DFT code", "known_error": "In our tests on 61 crystals, our DFT code and VASP agreed within 0.05 eV on a centre and 1 point on a share nine times in ten, but another choice of orbitals often changes a share by 10 to 60% of itself, and typically moves a centre by 0.1 eV, or by 0.3 for an early metal's d and 0.7 for a metal's p."}, "notes": ["Our DFT code projects the states on free atoms' orbitals, made orthogonal by Löwdin's method, and our own script averages over energy, so counts and shares are approximate.", "A shell's centre is the mean energy of the middle 80% of its filled states, over all its element's atoms, and its marks are the means around their 10% and 90% points. Its count includes its share of the bonds, so a formally empty shell has one too.", "Energies are from the Fermi level, and states are counted down to −12 eV, or −17 for Ga 4s and Ga 4p. A shell may have gaps between its marks, so its centre is a mean and needn't be a level. Weight in a distant band can pull a mark far out, and the centre too.", "Densities of states are of both spins, and are converged to about 5%, except beside narrow peaks and in dips. Those at the Fermi level are averaged over about 0.1 eV, so beside a steep edge they take in its tail.", "The rest of the states lies in shells that aren't named, such as most elements' outer s, or in no orbital, as between the atoms. Most metals' empty p shells aren't projected on, so their neighbours' counts and shares take in part of that weight.", "The remaining notes are on the crystal's structure and ground state.", "r²SCAN puts the magnetic metals Cr, Fe and Co too low in energy beside many of their compounds, so one that has been made can seem unstable, most of all where that element is among its competing phases.", "r²SCAN can give a metal moments that are too large, or that the real one lacks, and can choose the wrong order."], "structure": {"cell": {"a": 4.09, "c": 20.059}, "sites": [["Fe", "3a", 0, 0, 0], ["Fe", "3a", 0, 0, 0.1249], ["Fe", "3a", 0, 0, 0.5022], ["Co", "3a", 0, 0, 0.2528], ["Co", "3a", 0, 0, 0.7484], ["Ga", "3a", 0, 0, 0.3797], ["Ga", "3a", 0, 0, 0.6262], ["Ga", "3a", 0, 0, 0.8717]], "relaxed_in": "r²SCAN", "starting_structure": "a calculated one from the Alexandria database"}, "values": {"filled_shells": {"Fe 3d": {"electrons_per_atom": 6.7, "centre_eV": -2.8, "lower_mark_eV": -4.8, "upper_mark_eV": -0.9}, "Co 3d": {"electrons_per_atom": 7.9, "centre_eV": -2.12, "lower_mark_eV": -4.1, "upper_mark_eV": -0.6}, "Ga 4s": {"electrons_per_atom": 1.2, "centre_eV": -7.72, "lower_mark_eV": -10.4, "upper_mark_eV": -3.6}, "Ga 4p": {"electrons_per_atom": 2.6, "centre_eV": -4.27, "lower_mark_eV": -8.4, "upper_mark_eV": -1.3}}, "states_at_the_fermi_level_per_eV_per_atom": 0.52, "mean_states_per_eV_per_atom_in_ranges_from_the_fermi_level": {"−1.5 to 0 eV": 0.78, "−0.3 to 0 eV": 0.58, "0 to 0.3 eV": 0.81, "0 to 1.5 eV": 0.63}, "shares_at_the_fermi_level_percent": {"Fe 3d": 46, "Co 3d": 33, "Ga 4p": 13, "Ga 4s": 2, "the rest": 6}, "states_at_the_fermi_level_per_eV_per_atom_of_its_element": {"Fe 3d": 0.63, "Co 3d": 0.69, "Ga 4s": 0.034, "Ga 4p": 0.18}}, "ground_state": {"method": "r²SCAN", "program": "our DFT code", "energy_above_hull_meV_per_atom": 120, "magnetic_order": "ferromagnetic"}, "notes_on_the_results": {"notes": ["Within 1.5 eV of the Fermi level the density of states, per eV and atom and averaged over about 0.1 eV, is highest (1.08) at +1.30 eV. Within 1.5 eV of the Fermi level it is lowest (0.15) at +0.95 eV."]}, "run_times": {"this_property": ["Our DFT code, r²SCAN single point with density of states (8 atoms, 10×10×10 k-mesh, 19×19×19 k-mesh for the density of states, spin-polarised): 2.1 min on 16 vCPUs (AMD EPYC)."]}}